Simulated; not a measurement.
{"material": "amorphous SiO₂/largely crystalline HfO₂ with an oxide layer of 75% Nd and 25% Sm", "family": "dipole layers between amorphous silica and largely crystalline hafnia", "design": {"dopant": "Sm", "codopant": "Nd", "share": 75}, "added_cations_1e14_per_cm2": {"Nd": 5.44, "Sm": 1.81}, "method": "Learned potentials made this structure. NEP89 quenched the two films, and PET-MAD relaxed them, and then, with every mass set to 25 u, melted the middle of the stack at 5000 K, held it at 3200 K for 4.5 ps, cooled it to 1400 K in 9 ps and then to 100 K, and relaxed it. r²SCAN in our DFT code at 500 eV (PAW, Γ point, dipole correction) then relaxed it for up to 12 steps, towards 0.12 eV/Å. Atoms tagged 0 stayed where the potentials put them, and those tagged 2 moved as one body. The undoped stacks' and crystalline oxides' values were calculated beforehand in our DFT code, with the same PAW files. A threshold shift is the vacuum step of a blank, which is the same stack with a layer of HfO₂, less this stack's. The learned potential is poor for open 4f shells, so it melted La in place of Nd, and only the DFT relaxation tells the two apart. There Nd is trivalent, with its 4f electrons held in the core, so their levels are left out of the gap. The learned potential is poor for open 4f shells, so it melted Y in place of Sm, and only the DFT relaxation tells the two apart. There Sm is trivalent, with its 4f electrons held in the core, so their levels are left out of the gap.", "check_against_measurements": "This method missed its check: for six elements, differences between mean shifts were 0.32 V off, where 0.25 was allowed and predicting no change gives 0.44. That supports a large change's direction, and not its size. The other quantities are unchecked. No measured shift was compared for Nd. No measured shift was compared for Sm.", "limits": "There is no silicon channel, gate metal or fixed charge, and the layer was put at the interface by hand. The potentials have no explicit long-range electrostatics. PET-MAD's energies favour large dipoles more than r²SCAN's do, so it probably exaggerates differences between layers. The slab's free faces can set its gap. The melt's height is fixed by an assumed volume for each oxide, which the added thickness mostly repeats.", "note": "This is one small glass. Its step scatters from glass to glass by 0.6 to 1.2 V, depending on the layer, so only the mean of many is a prediction. A state's shares are as our DFT code divides it among the atoms, and another division would give other shares.", "caution": "Some of these results are doubtful; see the notes after them.", "zero_of_the_shifts": "The blank only adds HfO₂ to HfO₂, which should shift nothing, yet its vacuum step lies 0.26 ± 0.05 V from that of the stack with no layer, for an unknown cause. So the zero of these shifts is unsure by about that much, and those from the blank were mostly more negative than the measured ones.", "threshold_shift_of_all_cells_V": {"mean": -0.48, "standard_error": 0.07, "cells": 128, "mean_from_the_stack_with_no_layer": -0.215}, "r2SCAN": {"vacuum_step_hafnia_less_silica_eV": -0.562, "slab_gap_eV": 4.112, "highest_filled_state_shares": {"O": 0.94, "Si": 0.0, "Hf": 0.06, "Nd": 0.0, "Sm": 0.0}, "lowest_empty_state_shares": {"O": 0.45, "Si": 0.01, "Hf": 0.49, "Nd": 0.04, "Sm": 0.0}, "threshold_shift_V": -0.436, "largest_force_left_eV_per_angstrom": 0.281, "dopants": {"Nd": {"effective_coordination_number": 5.49, "oxygen_bond_angstrom": 2.399, "share_of_its_oxygens_on_Si": 0.29, "share_of_its_oxygens_on_Hf": 0.67}, "Sm": {"effective_coordination_number": 4.94, "oxygen_bond_angstrom": 2.294, "share_of_its_oxygens_on_Si": 0.55, "share_of_its_oxygens_on_Hf": 0.36}}, "Si_O_Si_bridges": 43, "oxygens_on_one_Si": 10, "O_O_bonds": 0}, "structure_from_the_learned_potentials": {"cell_angstrom": [10.5, 10.5, 30.0], "elements": "O O Si Si Si Si O Si O O O Si O O O O O O O O Si Si Si Si O O O O O O O Si O O O O O O Si O Si O O O Si Si Si Si O O Si Si Si O O O Si O O O O O O Si Si Si O O O O O O Hf O O O Hf O Hf O O Hf Hf O Hf O O O O Hf O Hf Hf O O O O O O O O O O O O O O O O Hf O O Hf Hf O Hf O O O O Hf Hf Hf O Hf Hf Hf Hf O O O O O O Hf O O O O Hf Hf O O Hf O Nd O O Nd O Nd Sm O Sm O O Nd Nd O O O O O Nd", "tags": "01000011111001110101001001000010001001101101101111101111101100010011000011211122222122212221112211222121211111121222211212121221121122211211212111111111111111111111", "positions_angstrom": [[1.488, 1.186, 7.23], [3.28, 1.371, 10.107], [5.208, 3.607, 6.574], [2.001, 6.512, 8.795], [0.108, 1.765, 7.924], [2.524, 10.424, 7.004], [3.304, 8.582, 14.879], [9.844, 1.152, 11.674], [4.044, 5.885, 15.36], [5.445, 8.874, 12.995], [2.378, 3.559, 10.976], [10.142, 4.735, 8.224], [2.964, 9.984, 8.523], [9.553, 0.056, 10.512], [4.69, 9.805, 10.655], [0.851, 9.771, 14.452], [0.076, 7.246, 5.43], [9.434, 0.555, 13.144], [6.92, 10.474, 6.442], [7.178, 9.934, 11.202], [5.449, 0.636, 6.776], [6.545, 5.991, 6.715], [3.652, 4.368, 11.579], [3.738, 6.014, 6.439], [5.057, 3.62, 8.19], [6.776, 3.749, 10.055], [7.717, 6.801, 5.96], [5.443, 2.107, 6.097], [2.614, 6.814, 5.606], [1.752, 9.341, 6.072], [2.179, 7.038, 10.308], [5.653, 4.68, 9.253], [9.348, 0.839, 7.415], [1.266, 7.563, 7.798], [8.866, 7.996, 10.665], [9.539, 5.99, 7.404], [3.376, 6.123, 8.024], [1.1, 7.215, 15.259], [8.276, 3.819, 10.652], [9.103, 8.836, 6.545], [5.733, 10.0, 11.902], [0.665, 2.01, 9.431], [10.342, 3.314, 7.444], [8.917, 2.474, 11.312], [7.354, 4.829, 13.366], [9.23, 7.217, 6.359], [5.498, 2.408, 13.373], [9.679, 9.919, 14.31], [4.572, 5.016, 10.397], [9.207, 4.449, 9.517], [1.871, 2.067, 10.539], [4.172, 0.146, 9.401], [1.874, 6.657, 11.873], [6.908, 3.27, 13.58], [8.118, 4.907, 11.88], [0.474, 5.971, 12.178], [1.749, 8.388, 14.347], [7.96, 9.428, 8.639], [5.115, 2.114, 14.918], [5.626, 1.019, 12.558], [6.523, 4.466, 6.148], [3.907, 4.44, 6.011], [3.986, 0.092, 6.256], [8.38, 9.44, 10.223], [1.427, 7.761, 6.182], [8.323, 10.082, 7.213], [4.461, 3.404, 12.608], [3.104, 5.678, 12.387], [5.176, 6.732, 6.248], [1.083, 5.178, 8.835], [6.45, 5.825, 8.366], [5.37, 0.556, 8.396], [7.684, 1.964, 20.518], [9.248, 5.735, 20.881], [7.526, 4.359, 22.748], [8.518, 5.444, 14.293], [5.782, 9.71, 19.106], [0.446, 3.259, 18.769], [7.527, 8.14, 24.126], [0.532, 6.893, 22.545], [4.027, 4.365, 22.757], [5.777, 5.476, 23.031], [4.025, 8.143, 24.132], [2.176, 9.618, 17.191], [5.777, 0.232, 23.039], [0.527, 4.364, 22.757], [9.276, 1.594, 24.519], [6.007, 0.497, 20.698], [2.276, 1.599, 24.526], [4.027, 2.895, 24.15], [5.777, 1.596, 24.517], [0.39, 7.12, 20.526], [7.548, 7.218, 20.369], [4.037, 5.837, 18.8], [2.277, 9.291, 24.563], [2.277, 4.044, 24.57], [2.37, 5.706, 20.889], [3.872, 3.31, 18.749], [9.273, 4.039, 24.568], [0.53, 9.618, 22.747], [4.019, 1.646, 22.564], [9.312, 8.206, 20.263], [2.275, 6.849, 24.51], [3.993, 0.584, 18.903], [7.525, 1.641, 22.562], [9.197, 0.642, 20.882], [2.117, 4.811, 17.071], [5.62, 5.726, 20.877], [6.164, 5.902, 13.302], [5.7, 4.48, 19.068], [5.901, 3.964, 17.103], [4.015, 6.894, 22.546], [2.371, 9.886, 19.179], [0.529, 8.141, 24.131], [5.779, 9.287, 24.558], [2.277, 0.237, 23.044], [7.527, 9.614, 22.74], [7.42, 5.644, 19.061], [7.266, 8.417, 18.59], [4.025, 9.618, 22.747], [5.017, 7.276, 14.237], [0.527, 2.894, 24.151], [3.986, 1.962, 20.398], [9.278, 6.844, 24.499], [0.421, 1.875, 20.446], [9.277, 5.475, 23.031], [2.276, 5.481, 23.035], [4.083, 7.097, 20.426], [2.355, 0.492, 20.949], [5.78, 4.041, 24.569], [9.311, 3.178, 20.73], [2.215, 2.984, 20.631], [5.775, 6.847, 24.497], [0.528, 1.646, 22.564], [7.527, 2.892, 24.147], [2.1, 8.184, 20.199], [0.549, 5.865, 18.999], [9.276, 9.284, 24.556], [0.691, 0.53, 18.946], [9.276, 4.593, 19.089], [9.278, 0.231, 23.04], [6.191, 0.312, 17.389], [7.525, 6.888, 22.543], [2.156, 4.463, 19.177], [9.14, 10.369, 15.773], [0.002, 4.877, 15.607], [0.962, 1.47, 11.778], [6.07, 7.897, 15.715], [8.125, 7.793, 16.545], [1.94, 8.023, 12.764], [7.416, 2.261, 16.444], [3.912, 3.774, 16.257], [2.701, 1.879, 16.15], [9.127, 6.944, 12.438], [5.801, 3.023, 20.475], [7.876, 2.921, 18.677], [0.596, 1.151, 16.721], [4.139, 0.134, 16.152], [9.185, 5.626, 17.159], [4.146, 8.531, 18.74], [9.623, 2.814, 16.003], [9.053, 8.464, 14.012], [5.788, 8.27, 20.691], [2.89, 7.101, 16.962]]}, "structure_after_r2SCAN": {"cell_angstrom": [10.5, 10.5, 30.0], "elements": "O O Si Si Si Si O Si O O O Si O O O O O O O O Si Si Si Si O O O O O O O Si O O O O O O Si O Si O O O Si Si Si Si O O Si Si Si O O O Si O O O O O O Si Si Si O O O O O O Hf O O O Hf O Hf O O Hf Hf O Hf O O O O Hf O Hf Hf O O O O O O O O O O O O O O O O Hf O O Hf Hf O Hf O O O O Hf Hf Hf O Hf Hf Hf Hf O O O O O O Hf O O O O Hf Hf O O Hf O Nd O O Nd O Nd Sm O Sm O O Nd Nd O O O O O Nd", "tags": "01000011111001110101001001000010001001101101101111101111101100010011000011211122222122212221112211222121211111121222211212121221121122211211212111111111111111111111", "positions_angstrom": [[1.488, 1.186, 7.23], [3.272, 1.338, 10.146], [5.208, 3.607, 6.574], [2.001, 6.512, 8.795], [0.108, 1.765, 7.924], [2.524, 10.424, 7.004], [3.273, 8.719, 14.635], [9.794, 1.284, 11.616], [3.99, 6.122, 15.113], [5.414, 9.275, 13.108], [2.406, 3.559, 10.981], [10.142, 4.735, 8.224], [2.964, 9.984, 8.523], [9.406, 0.293, 10.391], [4.821, 9.816, 10.599], [0.799, 9.924, 14.235], [0.076, 7.246, 5.43], [9.29, 0.615, 13.005], [6.92, 10.474, 6.442], [7.302, 9.477, 11.264], [5.449, 0.636, 6.776], [6.545, 5.991, 6.715], [3.683, 4.38, 11.558], [3.738, 6.014, 6.439], [5.057, 3.62, 8.19], [6.763, 3.774, 10.089], [7.717, 6.801, 5.96], [5.443, 2.107, 6.097], [2.614, 6.814, 5.606], [1.752, 9.341, 6.072], [2.158, 6.982, 10.317], [5.653, 4.68, 9.253], [9.348, 0.839, 7.415], [1.266, 7.563, 7.798], [9.394, 8.151, 10.447], [9.539, 5.99, 7.404], [3.376, 6.123, 8.024], [1.026, 7.379, 15.053], [8.269, 3.941, 10.648], [9.103, 8.836, 6.545], [5.889, 10.066, 11.817], [0.696, 2.041, 9.416], [10.342, 3.314, 7.444], [8.952, 2.662, 11.356], [7.363, 5.061, 13.241], [9.23, 7.217, 6.359], [5.734, 2.437, 13.111], [9.618, 10.083, 14.236], [4.563, 5.05, 10.367], [9.169, 4.489, 9.466], [1.876, 2.075, 10.545], [4.172, 0.146, 9.401], [1.869, 6.614, 11.882], [7.011, 3.468, 13.385], [8.151, 5.142, 11.762], [0.532, 5.848, 12.331], [1.71, 8.544, 14.17], [7.96, 9.428, 8.639], [5.464, 1.957, 14.612], [6.02, 1.2, 12.104], [6.523, 4.466, 6.148], [3.907, 4.44, 6.011], [3.986, 0.092, 6.256], [8.514, 9.443, 10.163], [1.427, 7.761, 6.182], [8.323, 10.082, 7.213], [4.524, 3.411, 12.562], [3.132, 5.683, 12.373], [5.176, 6.732, 6.248], [1.083, 5.178, 8.835], [6.45, 5.825, 8.366], [5.37, 0.556, 8.396], [7.901, 2.209, 20.041], [9.509, 5.998, 20.32], [7.744, 4.641, 22.259], [8.477, 5.696, 14.206], [5.969, 9.952, 18.658], [0.621, 3.631, 18.449], [7.745, 8.422, 23.638], [0.75, 7.175, 22.057], [4.245, 4.647, 22.269], [5.996, 5.758, 22.543], [4.243, 8.425, 23.644], [2.2, 9.735, 16.822], [5.995, 0.514, 22.551], [0.745, 4.646, 22.269], [9.495, 1.876, 24.031], [6.139, 0.775, 20.246], [2.494, 1.881, 24.038], [4.245, 3.177, 23.662], [5.995, 1.878, 24.029], [0.634, 7.403, 20.029], [7.767, 7.506, 19.886], [4.184, 6.084, 18.32], [2.495, 9.573, 24.075], [2.495, 4.326, 24.082], [2.568, 5.974, 20.43], [4.069, 3.569, 18.256], [9.491, 4.321, 24.08], [0.748, 9.9, 22.259], [4.237, 1.928, 22.076], [9.548, 8.481, 19.802], [2.493, 7.131, 24.022], [4.157, 0.835, 18.394], [7.743, 1.923, 22.073], [9.417, 0.898, 20.384], [2.158, 4.853, 16.584], [5.85, 5.992, 20.366], [6.121, 6.056, 13.097], [5.885, 4.765, 18.544], [6.144, 4.154, 16.62], [4.233, 7.176, 22.058], [2.548, 10.159, 18.743], [0.747, 8.423, 23.643], [5.997, 9.569, 24.07], [2.495, 0.519, 22.556], [7.745, 9.896, 22.252], [7.589, 6.01, 18.463], [7.494, 8.709, 18.18], [4.243, 9.9, 22.259], [5.03, 7.445, 14.106], [0.745, 3.176, 23.663], [4.214, 2.213, 19.905], [9.496, 7.126, 24.01], [0.624, 2.184, 20.003], [9.495, 5.757, 22.542], [2.494, 5.763, 22.547], [4.293, 7.366, 19.951], [2.562, 0.779, 20.482], [5.998, 4.323, 24.081], [9.451, 3.432, 20.342], [2.459, 3.258, 20.178], [5.993, 7.129, 24.009], [0.747, 1.928, 22.076], [7.745, 3.174, 23.659], [2.357, 8.489, 19.832], [1.004, 6.363, 18.371], [9.494, 9.566, 24.068], [0.939, 0.912, 18.474], [9.431, 4.799, 18.591], [9.496, 0.513, 22.552], [6.379, 0.565, 16.994], [7.743, 7.17, 22.055], [2.367, 4.72, 18.734], [9.188, 10.726, 15.638], [0.239, 4.966, 15.128], [0.923, 1.509, 11.766], [6.122, 7.944, 15.554], [8.207, 7.598, 16.293], [1.786, 8.083, 12.594], [7.633, 2.336, 16.05], [4.056, 3.89, 15.809], [2.898, 1.908, 15.624], [9.264, 7.172, 12.356], [6.025, 3.297, 19.925], [8.146, 3.171, 18.192], [0.805, 1.284, 16.252], [4.32, 0.184, 15.802], [9.482, 5.698, 16.772], [4.328, 8.795, 18.239], [9.868, 2.951, 15.542], [8.97, 8.615, 14.065], [5.984, 8.533, 20.241], [2.76, 7.269, 16.725]]}, "notes_on_the_results": {"known_limit": "Where our DFT code holds a lanthanide's 4f shell in the core, it uses pslibrary's PAW files with an added f projector. That projector was set by agreement with VASP, so a repeat in VASP isn't wholly independent. "}, "run_times": ["melt and quench of 2 cells with the learned potential PET-MAD, 64 runs (164 atoms): 2,916 to 4,838 s each on 4 vCPUs (AMD EPYC, Intel Xeon).", "r²SCAN relaxation in our DFT code, 128 runs (164 atoms): 154 to 1,115 s each on 16 vCPUs (AMD EPYC, Intel Xeon).", "HSE06 single point in our DFT code, 4 runs (164 atoms): 474 to 1,267 s each on 16 vCPUs (AMD EPYC, Intel Xeon)."]}